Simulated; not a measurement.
{"formula": "La2SeS2", "space_group": "Cmc2_1", "property": "electric field gradients and quadrupole couplings", "method": {"name": "r²SCAN+rVV10", "program": "dft", "known_error": "In our tests on 74 crystals, 83 quadrupole couplings of various elements lay typically 10% from the measured ones, and within 25% four times in five, though small ones can be far off."}, "notes": ["The gradients are for atoms at rest. Vzz is the tensor's principal value of largest size. A coupling is the size of eQVzz/h, for the isotope's tabulated quadrupole moment Q (Stone, IAEA, INDC(NDS)-0833, 2021). A site's number counts its element's sites in the structure's order."], "caution": "Some of these results are doubtful; see the notes after them.", "structure": {"cell": {"a": 4.078, "b": 16.61, "c": 7.632}, "sites": [["La", "4a", 0, 0.0428, 0], ["La", "4a", 0, 0.2925, 0.1053], ["Se", "4a", 0, 0.1339, 0.3633], ["S", "4a", 0, 0.3231, 0.4889], ["S", "4a", 0, 0.4637, 0.2082]], "relaxed_in": "r²SCAN+rVV10", "starting_structure": "a calculated one from the Alexandria database"}, "values": {"sites": {"La1": {"Vzz_1e21_V_per_m2": -5.48, "asymmetry": 0.78, "Vzz_axis": "along a", "isotope": "139La", "quadrupole_coupling_size_MHz": 27.3, "highest_NQR_line_MHz": 5.47}, "La2": {"Vzz_1e21_V_per_m2": -9.95, "asymmetry": 0.9, "Vzz_axis": "at 56° to its shortest bond (to S)", "isotope": "139La", "quadrupole_coupling_size_MHz": 49.5, "highest_NQR_line_MHz": 9.69}, "Se": {"Vzz_1e21_V_per_m2": -6.04, "asymmetry": 0.89}, "S1": {"Vzz_1e21_V_per_m2": 2.75, "asymmetry": 0.71, "isotope": "33S", "quadrupole_coupling_size_MHz": 4.61, "highest_NQR_line_MHz": 2.49}, "S2": {"Vzz_1e21_V_per_m2": 2.54, "asymmetry": 0.5, "isotope": "33S", "quadrupole_coupling_size_MHz": 4.26, "highest_NQR_line_MHz": 2.22}}}, "ground_state": {"method": "r²SCAN+rVV10", "program": "dft", "energy_above_hull_meV_per_atom": 84, "magnetic_order": "none"}, "notes_on_the_results": {"notes": ["Where the asymmetry is near 1, Vzz's sign and axis say little.", "The remaining notes are on the crystal's structure and ground state.", "The crystal lies 84 meV per atom above another structure of this formula, one from our own calculations in space group Pnma.", "At its size, the gap in r²SCAN+rVV10 is typically 20 to 40% too narrow, by our tests, and can be under half the real one."]}, "run_times": {"this_property": ["r²SCAN+rVV10 single point with electric field gradients (10 atoms, 160 k-points): 37 s on 4 vCPUs (Intel Xeon)."]}}